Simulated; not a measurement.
{"formula": "Cu0.492Rh0.508", "space_group": "Fm-3m", "property": "random alloy", "of": {"alloy": "Cu1-xRhx", "x": 0.508}, "method": {"name": "r²SCAN on a special quasirandom cell of 63 atoms, at 0 K and without the entropy of mixing", "program": "The DFT code, and icet 4.0 for the arrangement", "known_error": "In our tests on six alloys of two metals, the mixing energy missed the measured or fitted one by 17 meV per atom on average, and by 48 in Cu–Au."}, "notes": ["Neither end member was found to have moments, and the cell was calculated without spin.", "The distances are means over each shared site's 12 nearest atoms.", "The formation energy is relative to fcc Rh and fcc Cu.", "Our list of phases has no other structure of this formula, so none was compared."], "values": {"mixing_energy_meV_per_atom": 57.1, "interaction_parameter_eV_per_shared_site": 0.229, "formation_energy_eV_per_atom": 0.057, "density_g_per_cm3": 10.85, "volume_Å3_per_atom": 12.78, "volume_above_vegards_law_percent": 1.8, "mean_nearest_neighbour_distances_Å": {"Cu–Cu": 2.6, "Cu–Rh": 2.63, "Rh–Rh": 2.64}}, "structure": {"cell": {"a": 3.712}, "sites": [[{"Cu": 0.492, "Rh": 0.508}, "4a", 0, 0, 0]], "relaxed_in": "r²SCAN", "starting_structure": "one between the relaxed Cu and Rh, both begun in the structure of Cu, which is a measured one from the Crystallography Open Database"}, "ground_state": {"method": "r²SCAN", "program": "dft", "energy_above_hull_meV_per_atom": 57}, "notes_on_the_results": {"notes": ["The mixing energy takes the end members on the cell's own k-points, and would be 57.5 meV per atom with them on their usual meshes. In our tests on small cells of metals, the k-points left errors of up to 4 meV per atom in the mixing energy.", "The structure is the supercell's average, in Cu's symmetry, and the atoms lie up to 0.08 Å from its sites. A learned potential took the relaxation's first steps, and DFT finished it."]}, "run_times": {"this_property": ["r²SCAN single point, 10 runs: from 1 s (1 atom, 9×9×9 k-mesh, spin-polarised) to 26 s (1 atom, 9,072 k-points) on 4 vCPUs, summing to 1.7 min.", "r²SCAN single point (63 atoms, 144 k-points): 97 min on 16 vCPUs (Intel Xeon).", "r²SCAN relaxation, 4 runs (1 atom): from 4 s (20×20×20 k-mesh, 4 steps) to 10 s (25×25×25 k-mesh, 2 steps) on 4 vCPUs, summing to 26 s.", "r²SCAN relaxation (63 atoms, 4×4×4 k-mesh, 5 steps): 44 min on 16 vCPUs (Intel Xeon).", "r²SCAN single point with band energies, 2 runs (1 atom): 2 s (16×16×16 k-mesh, bands at 515 k-points) and 2 s (15×15×15 k-mesh, bands at 413 k-points) on 4 vCPUs.", "The learned potential PET-MAD, first guess at the structure, which DFT may not use (1 atom): 15 s on 4 vCPUs (AMD EPYC).", "The learned potential PET-MAD, relaxations of the shaken end members, with the choice of their supercell (63 atoms): 46 s on 4 vCPUs (AMD EPYC).", "icet and the learned potential PET-MAD, search for a special quasirandom structure, and its relaxation to start DFT from (63 atoms): 34 s on 4 vCPUs (AMD EPYC).", "Together these used 38 vCPU-hours.", "Its runs, timed or not, include those on its pure end members."]}}